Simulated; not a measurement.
{"reaction": "[AlCl2(OMe)]2 → 2 AlCl2(OMe)", "what": "Splitting the dimer of dichloro(methoxo)aluminium, in the gas", "ligands": {"OMe": "methoxo"}, "about": "Each species is calculated as one uncharged molecule in vacuum, in its lowest form found, whatever its form in a real solid, liquid or vapour. Molecules are chosen to fill series, and some have never been made.", "series": ["Splitting the dimer of MCl2(OMe), in the gas", "Splitting the dimer of Al(OMe)Z2, in the gas", "Splitting the dimer of AlCl2Z, in the gas"], "method": {"program": "The DFT code, in Gaussian basis sets, with all electrons and scalar relativity (X2C).", "structures": "Shapes, conformers and spins were searched with the learned potential OrbMol-v2. The lowest few of each spin were then relaxed in PBE0-D3(BJ), which also gave the harmonic vibrations. That used x2c-TZVPPall on C and H, and the energies' basis on other atoms.", "energies": "Single points on those structures, each with a search for lower electronic states, in x2c-TZVPPall (quadruple zeta from K on) with added diffuse functions, and with no counterpoise correction. Open shells are unrestricted, and so is a singlet where that lowers it. Each species has the spin that is lowest in ωB97M-V, which is the main method. ωB97M(2) is a double hybrid.", "CCSD(T)": "On restricted Hartree–Fock orbitals, in x2c-TZVPPall, plus MP2's change on going to x2c-QZVPPall with added diffuse functions. Hf to Hg instead have cc-pwCVTZ-PP and cc-pwCVQZ-PP, with core potentials. The valence is correlated, with any shells just under it, and the rest is frozen. It isn't extrapolated to a complete basis.", "thermal_terms": "An ideal gas at 1 bar, of rigid rotors with PBE0-D3(BJ)'s unscaled harmonic vibrations. The entropy of modes under about 100 cm⁻¹ is damped by Grimme's formula. Only one conformer counts, so entropies and free energies of floppy molecules are rough. All the methods share these terms, and the spin–orbit shift.", "charges_and_bond_orders": "Intrinsic charges and spin populations come from the DFT code's own form of intrinsic atomic orbitals, and bond orders are Wiberg–Mayer indices in similar orbitals.", "spin_orbit_coupling": "Only degenerate radicals' first-order lowering is counted, from their PBE0 orbitals, or for a free atom from the DFT code's built-in PBE atom."}, "check_against_measurements": "This reaction counts as unchecked, as the check had too few cases like it. On 20 measured enthalpies of splitting dimers (halides of Li, Na, K, Al, Ga, In, Sn and Fe, and Al2Me6), ωB97M-V is off by a mean of 5 kJ/mol (3.1%), and passes the marks that were set beforehand.", "check_of_the_search": "Of 139 random reactions that were searched again, with 2.5 times the effort and other random starts, 0 of 263 species and 2 of 32 saddles came out over 4 kJ/mol lower. The largest fall in a barrier was 41 kJ/mol (13%). The reaction enthalpies moved by a mean of 0.1 kJ/mol (0.04%). That leaves out 1 whose repeat hadn't ended.", "products_less_reactants": {"enthalpy_at_298_K_kJ_per_mol": {"ωB97M-V": 288.1, "PBE0-D3(BJ)": 287.6, "r²SCAN-D4": 287.7, "ωB97M(2)": 287.3, "CCSD(T)": 291.5}, "agreement": "The 5 values agree on its sign. They span 4 kJ/mol, or 1% of ωB97M-V's.", "its_parts_kJ_per_mol": {"ωB97M-V electronic energy": 296.0, "spin–orbit shift": 0.0, "PBE0-D3(BJ) zero-point energy": -8.8, "heating to 298 K": 0.9}, "PBE0-D3(BJ)_entropy_at_298_K_J_per_mol_K": 212, "ωB97M-V_Gibbs_energy_at_1_bar_kJ_per_mol": {"298 K": 225, "500 K": 179, "700 K": 135}, "D3(BJ)_dispersion's_part_of_PBE0's_value_kJ_per_mol": 24.2}, "ceilings_on_the_rate": {"method": "A rough ceiling, as no path was searched: the equilibrium constant, times the rate at which the two products would rejoin if every collision of hard spheres 5 Å across did so, and at most kT/h. A barrier to rejoining, a change of spin or the need to line up makes the real rate lower, perhaps by powers of ten. It's the forward rate alone, in the high-pressure limit, so a small molecule at a reactor's pressure can be far slower, and a surface far faster. The rates aren't checked against measurements, and an error of 10 kJ/mol changes one 8-fold at 300 °C. The methods share their entropies, whose error can be tenfold too, and isn't in the spread.", "200 °C": {"log10_of_the_rate_per_s": {"ωB97M-V": -11.1, "PBE0-D3(BJ)": -11.0, "r²SCAN-D4": -11.1, "ωB97M(2)": -11.0, "CCSD(T)": -11.5}, "spread_across_methods_in_powers_of_ten": 0.5, "in_ωB97M-V": {"set_by": "the products' parting", "ΔH_kJ_per_mol": 286, "log10_of_the_prefactor_of_exp(−ΔH/RT)_per_s": 20.5}}, "300 °C": {"log10_of_the_rate_per_s": {"ωB97M-V": -5.5, "PBE0-D3(BJ)": -5.5, "r²SCAN-D4": -5.5, "ωB97M(2)": -5.5, "CCSD(T)": -5.8}, "spread_across_methods_in_powers_of_ten": 0.4, "in_ωB97M-V": {"set_by": "the products' parting", "ΔH_kJ_per_mol": 284, "log10_of_the_prefactor_of_exp(−ΔH/RT)_per_s": 20.4}}, "400 °C": {"log10_of_the_rate_per_s": {"ωB97M-V": -1.6, "PBE0-D3(BJ)": -1.6, "r²SCAN-D4": -1.6, "ωB97M(2)": -1.6, "CCSD(T)": -1.9}, "spread_across_methods_in_powers_of_ten": 0.3, "in_ωB97M-V": {"set_by": "the products' parting", "ΔH_kJ_per_mol": 283, "log10_of_the_prefactor_of_exp(−ΔH/RT)_per_s": 20.3}}}, "species": [{"species": "[AlCl2(OMe)]2", "name": "dichloro(methoxo)aluminium dimer", "formula": "C2H6Al2Cl4O2", "spin": "singlet", "starts_relaxed": {"by the learned potential": 64, "by DFT, until clearly higher": 2}, "in_PBE0-D3(BJ)": {"bonds_to_the_centre": [{"ligand": "Cl", "count": 4, "distances_Å": {"Al–Cl": 2.091}, "bond_order": 0.91, "relaxed_force_constant_N_per_m": 256, "ligand's_intrinsic_charge_e": -0.38}, {"ligand": "OMe", "count": 2, "binds": "bridging", "distances_Å": {"Al–O": [1.816, 1.817]}, "sum_of_those_bonds'_orders": 0.9, "ligand's_intrinsic_charge_e": -0.39}], "angles_degrees": {"Cl–Al–Cl": [117], "Cl–Al–O": [110, 116], "O–Al–O": [82]}, "distance_between_the_centres_Å": 2.745, "bond_order_between_the_centres": 0.04, "centre's_charge_e": {"intrinsic": 1.15, "Bader": 2.48}, "dipole_moment_D": 0.0, "highest_filled_level_eV": -9.0, "orbital_gap_eV": 8.25, "zero_point_energy_kJ_per_mol": 248.1, "entropy_at_298_K_J_per_mol_K": 514, "strongest_harmonic_infrared_bands_[cm⁻¹,km/mol]": [[546, 102], [610, 341], [670, 500], [1092, 488], [3062, 60]], "atoms_Å": "Al 0.000 0.000 0.000; Cl 0.838 0.805 -1.739; Cl -1.233 1.245 1.141; C 1.931 -0.450 2.166; O 1.139 -0.920 1.075; H 1.577 0.535 2.469; H 1.829 -1.135 3.007; H 2.973 -0.392 1.855; Al 0.503 -2.591 0.755; Cl 1.737 -3.834 -0.388; Cl -0.334 -3.396 2.494; C -1.429 -2.141 -1.410; O -0.637 -1.671 -0.319; H -1.060 -3.115 -1.729; H -1.346 -1.443 -2.243; H -2.467 -2.221 -1.091"}}, {"species": "AlCl2(OMe)", "name": "dichloro(methoxo)aluminium", "formula": "CH3AlCl2O", "spin": "singlet", "starts_relaxed": {"by the learned potential": 24, "by DFT, until clearly higher": 3}, "in_PBE0-D3(BJ)": {"bonds_to_the_centre": [{"ligand": "Cl", "count": 2, "distances_Å": {"Al–Cl": 2.079}, "bond_order": 0.94, "relaxed_force_constant_N_per_m": 270, "ligand's_intrinsic_charge_e": -0.37}, {"ligand": "OMe", "count": 1, "distances_Å": {"Al–O": 1.665}, "bond_order": 0.8, "relaxed_force_constant_N_per_m": 434, "ligand's_intrinsic_charge_e": -0.48}], "angles_degrees": {"Cl–Al–Cl": [120], "Cl–Al–O": [119, 121]}, "centre's_charge_e": {"intrinsic": 1.2, "Bader": 2.45}, "dipole_moment_D": 1.7, "highest_filled_level_eV": -8.69, "orbital_gap_eV": 7.54, "zero_point_energy_kJ_per_mol": 119.7, "entropy_at_298_K_J_per_mol_K": 363, "strongest_harmonic_infrared_bands_[cm⁻¹,km/mol]": [[620, 204], [775, 82], [1177, 111], [1229, 237], [3022, 69]], "atoms_Å": "Al 0.000 0.000 0.000; Cl -0.703 1.712 -0.949; Cl 1.311 0.158 1.594; C -1.327 -1.986 -1.521; O -0.479 -1.511 -0.508; H -2.131 -2.578 -1.078; H -0.762 -2.629 -2.200; H -1.774 -1.175 -2.104"}}], "notes_on_the_results": {"remarks": ["The dimer is bridged by 2 OMe."]}, "run_times": ["search over shapes, conformers and spins, with the learned potential OrbMol-v2, 2 runs (8 to 16 atoms): 46 to 167 s each on 4 vCPUs (AMD EPYC).", "PBE0-D3(BJ) relaxations and vibrations, in the DFT code (16 atoms): 352 s on 8 vCPUs (AMD EPYC).", "single points in four functionals, with PBE0's charges and bond orders, in the DFT code (16 atoms): 138 s on 8 vCPUs (AMD EPYC).", "PBE0-D3(BJ) relaxations and vibrations, in the DFT code (8 atoms): 185 s on 4 vCPUs (AMD EPYC).", "single points in four functionals, with PBE0's charges and bond orders, in the DFT code (8 atoms): 50 s on 4 vCPUs (AMD EPYC).", "CCSD(T) in a triple-zeta basis, and MP2 in a quadruple-zeta one, in the DFT code (16 atoms): 269 s on 32 vCPUs (AMD EPYC).", "CCSD(T) in a triple-zeta basis, and MP2 in a quadruple-zeta one, in the DFT code (8 atoms): 33 s on 8 vCPUs (AMD EPYC)."]}